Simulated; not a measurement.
{"fragment": "MoH2Cp2", "formula": "MoC10H12", "covered_by": "NH*, 20 in the cell, or 11.4 a nm²", "abbreviations": {"Cp": "cyclopentadienyl, C5H5"}, "face": "Mo(110)", "about": "Part of a network of reactions for the thermal atomic layer deposition of Mo on itself. The slab was cut from the crystal at rev-vdW-DF2's lattice (a = 3.149 Å), and is 6.7 Å thick, with its lowest 50% of atoms held. In rev-vdW-DF2's tests of this slab with Cl, CO and an adatom, a finer k-mesh than the energies' moved an energy of adsorption by up to 0.03 eV (1.5%), a wider cell (where the site was the same) by 0.02 eV (0.8%), and more held layers by 0.02 eV (0.9%), where the percentages are of those energies' mean size. ", "method": "Plane-wave PAW DFT in our DFT code. rev-vdW-DF2 made the structures and vibrations, from starts that learned potentials proposed, and r²SCAN+rVV10, optB88-vdW and RPBE are single points on those structures. optB88-vdW is close kin to rev-vdW-DF2, so their agreement shows little. RPBE has no dispersion, so it binds large fragments too weakly, to the slab and to each other. A star marks what is adsorbed. Energies are electronic, with no zero-point energy unless they say so. PET-MAD ran with D3 dispersion. The slab is Mo100, with its lowest 50 atoms held, in a cell of 1.75 nm² by 27.5 Å, with a dipole correction. Its k-mesh is 2×2 shifted for structures and 3×3 for energies, which are extrapolated from a Gaussian smearing of 0.2 eV. Each energy had a search for lower electronic states. rev-vdW-DF2's also tested for a magnet, and the other methods have spin only where it found one. In a bond or a structure the slab's atoms are marked (s) and the layer's (l), and z is from the slab's highest atom under the layer alone. Atoms count as bonded within 1.22 times the sum of their covalent radii plus 0.1 Å, and hollows of different stacking aren't told apart. Wavenumbers are with the slab held still, so by the reduced mass the stretch of a bond to one of its atoms is too low, by up to about half where that atom is much the lighter. The layer is held still too, so the stretch of a heavy atom's bond to one of its light atoms can be several times too low. The layer's copies are spectators, and whatever the equation names is added to them. Every structure has that same count, which stay whole on the slab but are arranged anew, and its energy is taken against the layer alone, as its own search arranged it, which needn't be the lowest way. What is added can squeeze the spectators into the rest of a small cell, which can cost more than on a wide face at this coverage. Only a metal atom that is added, bare or in a complex, may bond to spectators, and not if one of its ligands is their like. Any other bond to one counts as another species, and so as another step. Whether such a layer would form, or last at a process's temperature, isn't tested here.", "the_layer_alone_in_rev-vdW-DF2": {"copies_by_their_bonds": {"N to 3 Mo": 15, "N to 4 Mo": 5}}, "known_errors": ["Against 9 binding energies of H, O and small molecules on Ru, Rh and Ir, derived from measurements, the mean absolute error was 0.33 eV (29% of the mean size) in rev-vdW-DF2, 0.49 (43%) in r²SCAN+rVV10, 0.33 (29%) in optB88-vdW and 0.29 (25%) in RPBE. In rev-vdW-DF2, all of them were too strong. RPBE's error is mostly that of NH₃ and two alkanes, which it binds too weakly or not at all. In rev-vdW-DF2, 7 differences between them of over 0.2 eV (0.61 on average) were 25% off, and 100% had the right sign. So rev-vdW-DF2 missed our pass mark (0.2 eV and 25%, with differences under 50% off and 85% right in sign). Trends between faces are barely tested. No measured case had a halogen, a precursor or a large ligand, or was on Mo or a compound.", "In all 26 whole reactions that were checked against tabulated enthalpies (of metal halides, carbonyls and RuO₄), all four methods put the way from the gaseous precursor to the film too far uphill, by a mean 1.6 to 1.9 eV a molecule (47% to 57% of the mean size). Their spread doesn't show this error, and how it's shared among the steps is unknown.", "That check is of clean faces. Among spectators only two values were checked, water's binding among O on Ru and CO's barrier to burning among O on Rh (with 0.44 of a layer, against the measured 0.5), and the mean absolute error was 0.18 eV (20% of the mean size) in rev-vdW-DF2, 0.33 (37%) in r²SCAN+rVV10, 0.18 (21%) in optB88-vdW and 0.27 (30%) in RPBE. These are too few for a pass.", "A lower arrangement may exist. A fragment that is no step's reactant has seldom had such a start.", "Of 161 random states and tops on covered faces, a search twice as long from another seed found one lower by over 0.1 eV for 29 (18%), by 1.12 eV at most, and only a higher one for 25. It found one for 1 of the 2 that had none.", "In 14 random cases with no spin in the narrower cells, VASP's r²SCAN+rVV10 gave the saddles' heights over their two ends within 0.008 eV of this program's on average (1.0% of their mean size), and 0.04 eV at worst."], "search": "The learned potential PET-MAD relaxed 56 starts, and then 48 changes to the lowest. The starts brought the free molecule down onto the layer or into a hole in it, or took its poses from the clean face, so a lower form may lie behind a barrier. One more had DFT's state on the clean face, held while the spectators settled. Some were set aside, as it broke up (6 starts); two spectators came within bonding distance (1 start). Another learned potential relaxed the lowest again. DFT relaxed 5 of the proposed structures.", "reaction": "MoH2Cp2(g) → MoH2Cp2*", "its_energy_eV": {"covered": {"rev-vdW-DF2": -0.79, "r²SCAN+rVV10": -0.94, "optB88-vdW": -0.96, "RPBE": 0.34, "range": "1.30 eV, 172% of their mean size (0.17 eV without RPBE)", "signs": "differ, but only by RPBE's"}, "clean": {"rev-vdW-DF2": -4.62, "r²SCAN+rVV10": -5.03, "optB88-vdW": -4.42, "RPBE": -2.34}}, "rise_from_the_clean_face_eV": {"rev-vdW-DF2": 3.83, "r²SCAN+rVV10": 4.08, "optB88-vdW": 3.45, "RPBE": 2.69, "range": "1.39 eV, 40% of their mean size (0.63 eV without RPBE)", "signs": "agree"}, "in_rev-vdW-DF2": {"bonded": "it lies clear of the slab", "bonded_on_the_clean_face": "Mo to 4 Mo; C to 2 Mo (×4); C to 1 Mo; H to 1 Mo (×2)", "bonds_to_the_slab_Å": "none, and the nearest contact is 3.11 Å", "own_bonds_Å": {"Mo1–C2": 2.34, "Mo1–C4": 2.34, "C2–C4": 1.42, "Mo1–C6": 2.28, "C4–C6": 1.43, "Mo1–C8": 2.24, "C6–C8": 1.44, "Mo1–C10": 2.28, "C2–C10": 1.43, "C8–C10": 1.44, "Mo1–C12": 2.34, "Mo1–C14": 2.34, "C12–C14": 1.42, "Mo1–C16": 2.29, "C14–C16": 1.43, "Mo1–C18": 2.24, "C16–C18": 1.44, "Mo1–C20": 2.28, "C12–C20": 1.43, "C18–C20": 1.44, "Mo1–H22": 1.7, "Mo1–H23": 1.7}, "bader_charge_e": -0.05, "bader_charges_e": {"Mo1": 1.27, "C2": -0.11, "C4": -0.11, "C6": -0.15, "C8": -0.15, "C10": -0.15, "C12": -0.11, "C14": -0.11, "C16": -0.15, "C18": -0.15, "C20": -0.16}, "work_function_eV": {"the_layer_alone": 2.91, "with_it": 2.79}, "wavenumbers_cm-1": "21 32 44 51 63 83 100 128 156 298 312 341 369 411 412 570 586 589 594 611 689 738 747 774 775 790 792 815 819 825 830 837 845 864 904 911 945 982 987 990 999 1034 1043 1060 1063 1097 1097 1241 1244 1328 1339 1351 1359 1404 1406 1406 1408 1815 1829 3087 3100 3131 3134 3140 3141 3147 3151 3162 3164", "to_the_nearest_spectators_Å": ["H7–H(l) 2.26", "H13–H(l) 2.39", "H15–H(l) 2.63"], "structure_Å": "Mo1 0.00 0.00 4.68; C2 -0.10 -2.34 4.74; H3 -0.97 -2.91 4.41; C4 1.00 -1.97 3.92; H5 1.11 -2.21 2.86; C6 1.92 -1.22 4.71; H7 2.88 -0.83 4.39; C8 1.37 -1.13 6.04; H9 1.84 -0.66 6.89; C10 0.11 -1.82 6.05; H11 -0.54 -1.97 6.91; C12 -0.41 2.13 3.80; H13 -0.47 2.32 2.73; C14 -1.51 1.79 4.64; H15 -2.54 1.69 4.32; C16 -1.03 1.58 5.97; H17 -1.63 1.35 6.84; C18 0.39 1.81 5.94; H19 1.06 1.77 6.80; C20 0.78 2.14 4.59; H21 1.77 2.41 4.25; H22 0.12 -0.01 2.98; H23 -1.55 -0.54 4.20; H(l) 3.16 -1.34 2.20; H(l) 1.31 3.83 2.21; H(l) -3.15 3.18 2.24"}, "notes": ["MoH2Cp2* is bound differently on the clean face (Mo to 4 Mo; C to 2 Mo (×4); C to 1 Mo; H to 1 Mo (×2)), so the two faces' values are of unlike states."], "doubts": ["Some of these results are doubtful; see the notes after them."], "notes_on_the_results": {"doubts": ["On PET-MAD 6 of 56 starts of MoH2Cp2* broke up, so it may split where it reaches the slab, as most of those starts put it in a ready hole in the layer. Its state is only the lowest that stayed whole.", "MoH2Cp2* on the clean face has a ring that lies on the slab, and holds its Mo by only one carbon, so it's well on the way to splitting.", "In rev-vdW-DF2 2 of 5 starts of MoH2Cp2* on the clean face didn't stay as they were. The lowest of those became MoH2(cyclo[CCHCHCHCH])(Cp)* + H*, 0.69 eV below the given state, which may be short-lived.", "On PET-MAD 19 of 64 starts of MoH2Cp2* on the clean face broke up, so it may split as it lands. Its state is only the lowest that stayed whole."]}, "run_times": ["a search for a fragment's layers with the learned potential PET-MAD (158 atoms): 1,638 s on 16 vCPUs (AMD EPYC).", "anneals by molecular dynamics, and relaxations with a learned potential, and not DFT (140 atoms): 67 s on one shared H100.", "relaxations with a learned potential, and not DFT, 2 runs (140 to 163 atoms): 1 to 2 s each on one shared H100.", "rev-vdW-DF2 relaxation of a slab in our DFT code, 9 runs (140 to 163 atoms): 139 to 5,346 s each on 16 vCPUs (AMD EPYC, Intel Xeon).", "rev-vdW-DF2 single point on a slab in our DFT code, with a search for lower electronic states, 3 runs (140 atoms): 96 to 1,545 s each on 16 vCPUs (AMD EPYC, Intel Xeon).", "a search for a fragment's poses with the learned potential PET-MAD (123 atoms): 732 s on 16 vCPUs (AMD EPYC).", "a search for a fragment's poses among spectators with the learned potential PET-MAD (163 atoms): 1,494 s on 16 vCPUs (Intel Xeon).", "a search for spectators' places around a held fragment with the learned potential PET-MAD (163 atoms): 320 s on 16 vCPUs (AMD EPYC).", "a run of our DFT code that needed more memory, 4 runs (140 to 163 atoms): 312 to 786 s each on 16 vCPUs (AMD EPYC, Intel Xeon).", "rev-vdW-DF2 single point on a slab in our DFT code, with a search for lower electronic states, 4 runs (140 to 163 atoms): 321 to 671 s each on 32 vCPUs (AMD EPYC, Intel Xeon).", "r²SCAN+rVV10 single point on a slab in our DFT code, with a search for lower electronic states, 4 runs (140 to 163 atoms): 722 to 1,265 s each on 16 vCPUs (Intel Xeon).", "optB88-vdW single point on a slab in our DFT code, with a search for lower electronic states, 4 runs (140 to 163 atoms): 201 to 554 s each on 16 vCPUs (AMD EPYC, Intel Xeon).", "RPBE single point on a slab in our DFT code, with a search for lower electronic states, 4 runs (140 to 163 atoms): 87 to 378 s each on 16 vCPUs (AMD EPYC, Intel Xeon).", "rev-vdW-DF2 force constants of an adsorbate by finite differences in our DFT code, 4 runs (163 atoms): 1,774 to 6,082 s each on 16 vCPUs (AMD EPYC, Intel Xeon).", "rev-vdW-DF2 relaxation with a molecule's height held in our DFT code, with the learned potential PET-MAD choosing the steps (163 atoms): 1,396 s on 16 vCPUs (AMD EPYC)."]}